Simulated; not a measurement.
{"material": "amorphous SiO₂/largely crystalline HfO₂ with an oxide layer of 75% V and 25% Y", "family": "dipole layers between amorphous silica and largely crystalline hafnia", "design": {"dopant": "V", "codopant": "Y", "share": 25}, "added_cations_1e14_per_cm2": {"V": 5.44, "Y": 1.81}, "method": "Learned potentials made this structure. NEP89 quenched the two films, and PET-MAD relaxed them, and then, with every mass set to 25 u, melted the middle of the stack at 5000 K, held it at 3200 K for 4.5 ps, cooled it to 1400 K in 9 ps and then to 100 K, and relaxed it. r²SCAN at 500 eV (PAW, Γ point, dipole correction) then relaxed it for up to 12 steps, towards 0.12 eV/Å. Atoms tagged 0 stayed where the potentials put them, and those tagged 2 moved as one body. The undoped stacks' and crystalline oxides' values were calculated beforehand in the DFT code, with the same PAW files. A threshold shift is the vacuum step of a blank, which is the same stack with a layer of HfO₂, less this stack's.", "check_against_measurements": "This method missed its check: for six elements, differences between mean shifts were 0.32 V off, where 0.25 was allowed and predicting no change gives 0.44. That supports a large change's direction, and not its size. The other quantities are unchecked. No measured shift was compared for V. Measured with Y alone, in other stacks: −0.14 V for 0.1 nm of its oxide, and −0.22 V for 0.7 nm (Zheng et al., IEEE Transactions on Electron Devices, 2022).", "limits": "There is no silicon channel, gate metal or fixed charge, and the layer was put at the interface by hand. The potentials have no explicit long-range electrostatics. PET-MAD's energies favour large dipoles more than r²SCAN's do, so it probably exaggerates differences between layers. The slab's free faces can set its gap. The melt's height is fixed by an assumed volume for each oxide, which the added thickness mostly repeats.", "note": "This is one small glass. Its step scatters from glass to glass by 0.6 to 1.2 V, depending on the layer, so only the mean of many is a prediction. A state's shares are as the DFT code divides it among the atoms, and another division would give other shares.", "zero_of_the_shifts": "The blank only adds HfO₂ to HfO₂, which should shift nothing, yet its vacuum step lies 0.26 ± 0.05 V from that of the stack with no layer, for an unknown cause. So the zero of these shifts is unsure by about that much, and those from the blank were mostly more negative than the measured ones.", "threshold_shift_of_all_cells_V": {"mean": -0.318, "standard_error": 0.074, "cells": 126, "mean_from_the_stack_with_no_layer": -0.05}, "r2SCAN": {"vacuum_step_hafnia_less_silica_eV": -1.152, "slab_gap_eV": 2.372, "highest_filled_state_shares": {"Si": 0.0, "O": 0.95, "Hf": 0.05, "V": 0.0, "Y": 0.0}, "lowest_empty_state_shares": {"Si": 0.01, "O": 0.27, "Hf": 0.01, "V": 0.71, "Y": 0.0}, "threshold_shift_V": -0.714, "largest_force_left_eV_per_angstrom": 0.11, "dopants": {"V": {"effective_coordination_number": 3.59, "oxygen_bond_angstrom": 1.704, "share_of_its_oxygens_on_Si": 0.18, "share_of_its_oxygens_on_Hf": 0.41}, "Y": {"effective_coordination_number": 5.02, "oxygen_bond_angstrom": 2.264, "share_of_its_oxygens_on_Si": 0.25, "share_of_its_oxygens_on_Hf": 0.25}}, "Si_O_Si_bridges": 45, "oxygens_on_one_Si": 6, "O_O_bonds": 0}, "structure_from_the_learned_potentials": {"cell_angstrom": [10.5, 10.5, 30.0], "elements": "Si O O O O Si O Si O O O O O O O O Si O O O O Si Si O Si Si Si Si O O O O O O O O O Si O O O Si Si O O O Si O Si Si Si Si O O Si O O O O O O O Si Si O O Si Si O Si O O O O O O O Hf O O O O O O Hf Hf Hf Hf Hf Hf Hf O O Hf Hf Hf Hf Hf Hf Hf Hf Hf Hf O O O O O Hf O O O Hf O O Hf O O O O O O O O O O O O O Hf O O Hf O O O O O Hf O O O O O O O O O O V O O O V V V O O Y V O O O V O O Y O O O", "tags": "00000110011001011111111110001000100000011011111001110100100101001111111022111212111212111222212111111221221221112122111222122212221122221112211211111111111111111111111111", "positions_angstrom": [[9.438, 1.567, 7.468], [3.667, 6.087, 7.628], [10.252, 8.343, 5.848], [7.912, 2.169, 7.621], [0.241, 3.894, 8.75], [1.034, 7.434, 11.356], [4.424, 9.225, 12.996], [0.986, 3.529, 7.376], [6.335, 0.138, 7.383], [7.102, 5.098, 10.922], [4.38, 10.355, 10.7], [3.45, 8.221, 9.151], [4.907, 9.695, 5.491], [1.404, 2.162, 10.731], [9.073, 8.654, 8.347], [0.193, 4.652, 13.757], [10.016, 6.116, 13.685], [6.112, 1.402, 12.024], [1.186, 6.042, 10.435], [2.557, 0.511, 12.407], [2.345, 8.429, 11.554], [6.472, 6.56, 10.721], [7.279, 1.825, 13.066], [0.579, 7.021, 12.848], [10.447, 5.134, 9.775], [6.342, 1.71, 7.738], [2.511, 9.424, 8.561], [1.383, 8.343, 6.051], [10.414, 9.824, 13.969], [2.467, 2.821, 7.499], [5.47, 8.047, 7.431], [5.261, 2.635, 6.922], [1.768, 10.347, 16.419], [9.355, 0.16, 6.688], [1.267, 4.969, 6.702], [10.402, 2.577, 6.612], [9.43, 6.233, 9.088], [3.481, 10.419, 5.903], [10.253, 1.352, 8.862], [1.717, 10.291, 9.649], [5.415, 6.462, 9.522], [2.72, 5.62, 6.381], [2.55, 2.075, 11.879], [9.664, 4.395, 10.982], [5.854, 1.724, 9.337], [5.549, 6.883, 12.051], [0.767, 3.162, 13.882], [7.583, 8.795, 6.103], [6.082, 9.27, 6.568], [5.126, 1.352, 10.745], [3.351, 9.718, 11.839], [9.086, 7.711, 9.637], [2.229, 6.995, 5.618], [10.233, 0.258, 11.363], [9.071, 9.065, 6.759], [2.196, 9.582, 5.333], [10.397, 1.965, 13.298], [1.453, 8.596, 7.657], [3.56, 4.339, 5.715], [7.633, 7.661, 10.398], [3.37, 10.364, 7.543], [10.274, 8.178, 10.635], [4.518, 7.212, 8.44], [3.714, 2.834, 6.402], [8.276, 0.566, 13.046], [8.596, 5.823, 12.904], [9.893, 0.447, 12.969], [8.324, 4.595, 11.857], [2.208, 3.07, 13.116], [0.592, 0.882, 10.156], [3.949, 2.418, 11.137], [3.457, 1.497, 5.472], [0.365, 9.771, 22.641], [3.869, 1.998, 22.849], [2.385, 2.295, 17.349], [0.414, 1.081, 19.1], [5.615, 0.676, 20.603], [7.368, 0.525, 24.23], [5.619, 3.386, 21.022], [7.364, 9.771, 22.642], [6.937, 9.615, 16.282], [5.664, 5.894, 20.772], [2.015, 3.377, 20.976], [5.616, 6.932, 24.66], [7.385, 4.781, 20.536], [3.867, 0.524, 24.228], [9.096, 2.107, 19.117], [7.338, 10.056, 20.566], [2.115, 7.35, 19.286], [2.116, 8.362, 23.125], [9.116, 3.116, 23.145], [9.114, 4.49, 24.614], [2.117, 1.675, 24.665], [9.172, 7.386, 19.314], [5.616, 8.362, 23.125], [0.366, 10.067, 20.518], [2.196, 2.062, 19.418], [5.584, 2.207, 19.208], [5.587, 7.29, 19.291], [3.874, 4.792, 20.574], [3.91, 9.951, 20.474], [7.365, 5.782, 24.24], [3.865, 5.782, 24.239], [5.616, 8.615, 20.981], [9.115, 6.931, 24.66], [5.614, 9.736, 24.592], [7.458, 0.722, 18.707], [2.114, 4.49, 24.614], [5.617, 3.114, 23.146], [3.907, 8.605, 19.017], [9.367, 10.489, 16.87], [2.221, 0.592, 20.793], [0.366, 5.781, 24.238], [2.076, 5.893, 20.777], [3.864, 4.522, 22.66], [0.367, 0.525, 24.228], [9.045, 0.664, 20.662], [7.344, 3.3, 19.204], [2.38, 7.616, 17.036], [0.365, 4.523, 22.659], [5.616, 4.49, 24.614], [7.366, 4.524, 22.659], [0.401, 8.733, 19.034], [0.366, 2.0, 22.85], [9.119, 9.734, 24.593], [2.115, 6.931, 24.658], [3.836, 0.803, 18.71], [3.866, 7.246, 22.843], [0.365, 7.245, 22.842], [9.116, 8.361, 23.125], [9.12, 5.896, 20.792], [9.273, 3.343, 20.844], [2.118, 3.114, 23.145], [9.117, 1.674, 24.667], [7.366, 7.245, 22.842], [7.368, 2.0, 22.851], [0.444, 3.556, 18.692], [5.859, 2.487, 17.161], [0.354, 4.8, 20.491], [5.619, 1.674, 24.667], [2.117, 9.737, 24.594], [2.146, 8.592, 20.956], [9.103, 8.637, 20.963], [3.861, 9.77, 22.64], [2.045, 4.91, 16.764], [3.895, 3.342, 19.196], [6.556, 7.867, 14.327], [0.686, 2.938, 15.496], [7.177, 4.644, 15.92], [7.965, 9.799, 17.477], [7.291, 8.735, 19.039], [3.85, 6.152, 19.063], [4.223, 9.468, 16.358], [3.218, 0.612, 16.672], [3.954, 7.838, 16.434], [7.171, 2.959, 16.188], [9.647, 6.869, 15.058], [0.339, 6.234, 18.962], [0.116, 8.934, 15.9], [5.15, 7.743, 13.519], [8.605, 2.598, 17.029], [7.419, 6.191, 18.89], [4.021, 7.162, 14.736], [1.257, 3.565, 17.0], [3.688, 1.294, 15.33], [5.432, 7.177, 17.133], [7.533, 6.767, 16.1], [8.89, 8.039, 17.292], [6.898, 2.139, 14.616], [7.928, 3.211, 12.523]]}, "structure_after_r2SCAN": {"cell_angstrom": [10.5, 10.5, 30.0], "elements": "Si O O O O Si O Si O O O O O O O O Si O O O O Si Si O Si Si Si Si O O O O O O O O O Si O O O Si Si O O O Si O Si Si Si Si O O Si O O O O O O O Si Si O O Si Si O Si O O O O O O O Hf O O O O O O Hf Hf Hf Hf Hf Hf Hf O O Hf Hf Hf Hf Hf Hf Hf Hf Hf Hf O O O O O Hf O O O Hf O O Hf O O O O O O O O O O O O O Hf O O Hf O O O O O Hf O O O O O O O O O O V O O O V V V O O Y V O O O V O O Y O O O", "tags": "00000110011001011111111110001000100000011011111001110100100101001111111022111212111212111222212111111221221221112122111222122212221122221112211211111111111111111111111111", "positions_angstrom": [[9.438, 1.567, 7.468], [3.667, 6.087, 7.628], [10.252, 8.343, 5.848], [7.912, 2.169, 7.621], [0.241, 3.894, 8.75], [1.103, 7.397, 11.271], [4.464, 9.179, 12.983], [0.986, 3.529, 7.376], [6.335, 0.138, 7.383], [7.178, 5.087, 10.895], [4.426, 10.303, 10.669], [3.45, 8.221, 9.151], [4.907, 9.695, 5.491], [1.432, 2.142, 10.717], [9.073, 8.654, 8.347], [0.259, 4.523, 13.782], [10.146, 5.998, 13.62], [6.155, 1.331, 11.992], [1.276, 6.069, 10.278], [2.595, 0.457, 12.365], [2.387, 8.401, 11.521], [6.501, 6.53, 10.696], [7.373, 1.752, 12.965], [0.694, 6.844, 12.726], [10.494, 5.163, 9.736], [6.342, 1.71, 7.738], [2.511, 9.424, 8.561], [1.383, 8.343, 6.051], [10.514, 9.723, 13.883], [2.467, 2.821, 7.499], [5.47, 8.047, 7.431], [5.261, 2.635, 6.922], [2.119, 10.278, 16.139], [9.355, 0.16, 6.688], [1.267, 4.969, 6.702], [10.402, 2.577, 6.612], [9.43, 6.233, 9.088], [3.481, 10.419, 5.903], [10.253, 1.352, 8.862], [1.731, 10.29, 9.641], [5.444, 6.449, 9.493], [2.72, 5.62, 6.381], [2.599, 2.016, 11.838], [9.779, 4.465, 11.003], [5.874, 1.712, 9.326], [5.565, 6.819, 12.017], [0.842, 3.041, 13.847], [7.583, 8.795, 6.103], [6.082, 9.27, 6.568], [5.164, 1.298, 10.723], [3.409, 9.668, 11.817], [9.096, 7.71, 9.638], [2.229, 6.995, 5.618], [10.257, 0.208, 11.314], [9.071, 9.065, 6.759], [2.196, 9.582, 5.333], [10.438, 1.873, 13.262], [1.453, 8.596, 7.657], [3.56, 4.339, 5.715], [7.646, 7.658, 10.403], [3.37, 10.364, 7.543], [10.297, 8.145, 10.638], [4.518, 7.212, 8.44], [3.714, 2.834, 6.402], [8.329, 0.461, 12.984], [8.659, 5.708, 12.959], [9.945, 0.353, 12.92], [8.394, 4.552, 11.821], [2.277, 2.994, 13.086], [0.609, 0.875, 10.137], [3.991, 2.364, 11.102], [3.457, 1.497, 5.472], [0.734, 9.588, 22.445], [4.239, 1.815, 22.653], [2.784, 2.204, 17.142], [0.784, 0.944, 18.926], [5.95, 0.498, 20.437], [7.737, 0.342, 24.034], [5.989, 3.211, 20.831], [7.733, 9.588, 22.446], [7.321, 9.478, 16.087], [6.019, 5.712, 20.601], [2.366, 3.197, 20.784], [5.985, 6.749, 24.464], [7.752, 4.615, 20.357], [4.237, 0.341, 24.032], [9.433, 1.929, 18.896], [7.672, 9.898, 20.394], [2.455, 7.168, 19.105], [2.486, 8.18, 22.929], [9.486, 2.933, 22.949], [9.484, 4.307, 24.418], [2.487, 1.492, 24.469], [9.531, 7.22, 19.148], [5.986, 8.179, 22.929], [0.725, 9.918, 20.324], [2.571, 1.894, 19.23], [5.937, 2.043, 19.049], [5.956, 7.109, 19.128], [4.23, 4.627, 20.392], [4.26, 9.77, 20.259], [7.735, 5.599, 24.044], [4.235, 5.599, 24.043], [5.958, 8.437, 20.783], [9.485, 6.748, 24.464], [5.984, 9.553, 24.396], [7.741, 0.583, 18.524], [2.484, 4.307, 24.418], [5.987, 2.931, 22.95], [4.279, 8.441, 18.751], [9.729, 10.392, 16.851], [2.592, 0.423, 20.604], [0.735, 5.598, 24.042], [2.432, 5.718, 20.595], [4.234, 4.339, 22.464], [0.736, 0.342, 24.032], [9.388, 0.491, 20.429], [7.709, 3.138, 19.03], [2.65, 7.55, 16.93], [0.735, 4.34, 22.463], [5.985, 4.307, 24.418], [7.736, 4.341, 22.463], [0.756, 8.584, 18.852], [0.736, 1.817, 22.654], [9.488, 9.552, 24.397], [2.484, 6.748, 24.462], [4.187, 0.647, 18.518], [4.236, 7.063, 22.647], [0.735, 7.062, 22.646], [9.486, 8.178, 22.929], [9.486, 5.73, 20.629], [9.643, 3.162, 20.638], [2.488, 2.931, 22.949], [9.487, 1.491, 24.471], [7.735, 7.062, 22.646], [7.738, 1.817, 22.655], [0.799, 3.421, 18.493], [6.115, 2.444, 17.025], [0.708, 4.628, 20.322], [5.989, 1.492, 24.471], [2.487, 9.554, 24.398], [2.534, 8.422, 20.747], [9.46, 8.475, 20.774], [4.231, 9.587, 22.444], [2.297, 4.811, 16.501], [4.248, 3.183, 19.028], [6.757, 7.894, 14.145], [0.868, 2.741, 15.447], [7.48, 4.618, 15.822], [8.292, 9.661, 17.342], [7.625, 8.604, 18.861], [4.206, 5.989, 18.878], [4.572, 9.419, 16.239], [3.55, 0.567, 16.427], [4.273, 7.81, 16.455], [7.422, 2.931, 16.056], [9.89, 6.821, 14.97], [0.688, 6.069, 18.788], [0.428, 8.845, 15.792], [5.282, 7.723, 13.483], [8.857, 2.465, 16.83], [7.78, 6.05, 18.748], [4.284, 7.082, 14.758], [1.591, 3.442, 16.84], [4.055, 1.186, 15.067], [5.802, 7.097, 17.001], [7.798, 6.759, 15.888], [9.21, 7.932, 17.155], [7.057, 2.14, 14.506], [8.037, 3.094, 12.34]]}, "run_times": ["melt and quench of 2 cells with the learned potential PET-MAD, 64 runs (170 atoms): 2,615 to 6,395 s each on 4 vCPUs (AMD EPYC, Intel Xeon).", "r²SCAN relaxation, 128 runs (170 atoms): 99 to 728 s each on 16 vCPUs (AMD EPYC, Intel Xeon).", "HSE06 single point, 4 runs (170 atoms): 606 to 1,028 s each on 16 vCPUs (AMD EPYC, Intel Xeon)."]}